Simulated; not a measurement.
{"formula": "Co3(PO4)2", "space_group": "P2_1/c", "property": "lattice thermal conductivity", "of": {"temperature_K": 600}, "method": {"name": "the phonons' Boltzmann equation with three-phonon, four-phonon and isotope scattering but none by spins, and wave-like tunnelling between branches, on forces from r²SCAN+U", "program": "The DFT code, phono3py 4.13 and FourPhonon 1.3, with our own scripts for the force constants", "known_error": "In our test of r²SCAN near 300 K on 7 crystals with such strongly damped phonons, it was typically a factor of 1.4 from the measured value, and mostly too low. None of those was a metal or a magnet, or held hydrogen."}, "notes": ["Those differ slightly, which adds to the error of any difference between the runs, and can by itself fail a check.", "The conductivity is a mean over directions, for the perfect lattice as it is at 0 K, whether or not that survives to this temperature.", "The force constants were fitted to the forces in 36 randomly displaced supercells, with Born charges found by perturbation theory with PBEsol+U, on the crystal as relaxed in that, with a U of 3.32 eV on Co.", "The forces are those of the antiferromagnetic state that was calculated, at 0 K. Heat that the spins carry is left out, and so is their scattering of phonons. That scattering would lower the lattice's part, above all where the spins are disordered. In our test at 300 K, MnF₂, MnO and MnTe, and NiO and Fe₂O₃ with a U, came out at 0.7 to 1.4 times their measured conductivities, but Cr₂O₃ at 3.4 times.", "The strongest bonds set the cubic forces' share, which says little of a loosely held atom.", "The carriers' medians are weighted by the heat that each mode carries, and that of the free path needn't be the product of the other two. These medians follow whichever modes still carry the heat, so more scattering can raise them.", "Branches are counted from the lowest at each wavevector.", "The phonons' mesh has 225 wavevectors, and a listed mode's share of the heat is that of all its equivalent wavevectors together. The modes nearest Γ also stand for the longer waves that the mesh misses, so their shares, and those of the lowest frequencies, depend on the mesh. The four-phonon rates are sampled at random, so the lifetime and share of a mode that is scattered mostly that way can be far off.", "Tunnelling between branches is in the conductivity, and is left out of the shares of the heat and of the medians.", "An element's sites are numbered in the order in which the structure lists them.", "The heat capacity and the diffusivity too are the vibrations' alone.", "Wavevectors q are in the reciprocal axes of the conventional cell.", "The remaining notes are on the crystal's structure and ground state.", "In our tests on oxides, the gap in r²SCAN with a U missed measured ones by 0.5 eV on average, and was about as often too wide as too narrow.", "r²SCAN+U can choose the wrong magnetic order, or give one to a crystal that really has none."], "caution": "Some of these results are doubtful; see the notes after them.", "values": {"conductivity_W_per_m_K": 2.0, "conductivity_by_axis_W_per_m_K": {"a": 2.5, "b": 1.6, "c": 2.3}, "principal_conductivities_W_per_m_K": [1.6, 1.9, 2.6], "isotopically_pure_conductivity_W_per_m_K": 2.0, "conductivity_in_100_nm_grains_W_per_m_K": 1.8, "conductivity_by_axis_within_one_100_nm_grain_W_per_m_K": {"a": 2.2, "b": 1.5, "c": 2.0}, "frequency_below_which_heat_is_carried_in_100_nm_grains_cm-1": {"50%": 68, "90%": 193}, "percent_of_heat_by_the_lowest_three_branches_in_100_nm_grains": 64, "lattice_thermal_diffusivity_mm2_per_s": 0.7, "isochoric_heat_capacity_MJ_per_m3_K": 2.94, "heat_carriers": {"median_free_path_nm": 7.8, "median_speed_km_per_s": 2.8, "median_lifetime_ps": 2.6, "percent_of_heat_capacity_that_carries_half_the_heat": 1.0}, "frequency_below_which_heat_is_carried_cm-1": {"50%": 62, "90%": 176}, "percent_of_heat_by_frequency_cm-1": {"0 to 50": 33, "50 to 100": 42, "100 to 150": 13, "150 to 200": 4, "200 to 250": 2, "250 to 300": 2, "over 300": 5}, "percent_of_heat_by_branch": {"1": 27, "2": 21, "3": 20, "4": 5, "5": 3, "6": 3, "7 to 78": 21}, "modes_that_carry_the_most_heat": [{"branch": 3, "at": "q = (1/9, 0, −1/5)", "equivalent_wavevectors": 2, "frequency_cm-1": 58, "speed_km_per_s": 6.5, "lifetime_ps": 6.0, "percent_of_heat": 3.5}, {"branch": 3, "at": "q = (0, 0, 1/5)", "equivalent_wavevectors": 2, "frequency_cm-1": 46, "speed_km_per_s": 5.3, "lifetime_ps": 8.4, "percent_of_heat": 3.3}, {"branch": 3, "at": "q = (1/9, 0, 0)", "equivalent_wavevectors": 2, "frequency_cm-1": 53, "speed_km_per_s": 6.3, "lifetime_ps": 4.2, "percent_of_heat": 2.2}, {"branch": 1, "at": "q = (0, 0, 1/5)", "equivalent_wavevectors": 2, "frequency_cm-1": 24, "speed_km_per_s": 2.8, "lifetime_ps": 17, "percent_of_heat": 1.9}, {"branch": 2, "at": "q = (1/9, 0, −1/5)", "equivalent_wavevectors": 2, "frequency_cm-1": 27, "speed_km_per_s": 2.9, "lifetime_ps": 16, "percent_of_heat": 1.8}, {"branch": 1, "at": "q = (1/9, 0, 0)", "equivalent_wavevectors": 2, "frequency_cm-1": 20, "speed_km_per_s": 2.2, "lifetime_ps": 28, "percent_of_heat": 1.8}, {"branch": 2, "at": "q = (0, 1/5, 1/5)", "equivalent_wavevectors": 4, "frequency_cm-1": 38, "speed_km_per_s": 3.1, "lifetime_ps": 7.9, "percent_of_heat": 1.8}, {"branch": 1, "at": "q = (1/9, 0, −1/5)", "equivalent_wavevectors": 2, "frequency_cm-1": 25, "speed_km_per_s": 3.1, "lifetime_ps": 14, "percent_of_heat": 1.8}], "heat_capacity_weighted_anharmonic_linewidth_percent_of_frequency": 4.8, "cubic_forces_at_classical_thermal_displacements_percent_of_harmonic": 19, "four_phonon_percent_of_heat_carrying_phonons_scattering": 20, "tunnelling_percent_of_conductivity": 26}, "structure": {"cell": {"a": 5.064, "b": 8.371, "c": 8.798, "beta": 120.79}, "sites": [["Co", "2a", 0, 0, 0], ["Co", "4e", 0.0195, 0.1395, 0.6147], ["P", "4e", 0.3425, 0.6944, 0.3027], ["O", "4e", 0.1955, 0.6371, 0.7441], ["O", "4e", 0.1889, 0.5795, 0.1431], ["O", "4e", 0.2767, 0.6432, 0.4472], ["O", "4e", 0.3102, 0.1951, 0.1267]], "relaxed_in": "r²SCAN+U (U = 2.3 eV on Co)", "starting_structure": "a measured one from the Crystallography Open Database"}, "ground_state": {"method": "r²SCAN+U", "program": "dft", "energy_above_hull_meV_per_atom": 0, "magnetic_order": "antiferromagnetic"}, "notes_on_the_results": {"notes": ["The direction of the lowest principal value lies along b.", "The conductivity would be 21% higher without four-phonon scattering, and unchanged in the relaxation-time approximation.", "Our own correction for the longest sound waves, which phono3py's mesh samples poorly, gives 11% of the conductivity.", "The grains' walls are taken to scatter every phonon. The conductivity in grains includes 0.53 W/(m K) of tunnelling, which was calculated again with the walls' scattering added to the modes' widths. The values by axis within one grain include tunnelling.", "Tunnelling isn't calculated again for the mean values without four-phonon scattering and with one isotope of each element, but is held at 0.53 W/(m K).", "By the fitted force constants, the lowest optical mode at Γ is 79 cm⁻¹, moving the atoms mostly along a, with 46% of its kinetic energy on O (22% on O4 and 20% on O3), 43% on Co (26% on Co2 and 17% on Co1) and 11% on P; and the lowest mode of the waves that double the cell, at q = (1/2, 0, 0), is 42 cm⁻¹, moving the atoms mostly along c, with 48% of its kinetic energy on Co (40% on Co2), 38% on O (16% on O2 and 14% on O3) and 14% on P. A mode can be low because its atoms are heavy, so these shares needn't show which atom is held most loosely.", "At 600 K its phonons are strongly damped. Heat then also shifts their frequencies, which is left out, and can change the value by a third or more.", "A separate calculation of its harmonic spectrum, by frozen waves, found no imaginary mode at its own wavevectors."]}, "run_times": {"this_property": ["Drawing of randomly displaced supercells: 6 s on 4 vCPUs (AMD EPYC).", "r²SCAN+U single point, 33 runs (spin-polarised): from 97 s (156 atoms, 2 k-points) to 21 min (260 atoms, 2 k-points) on 16 vCPUs (AMD EPYC), summing to 3.3 h.", "r²SCAN+U single point, with its SCF unconverged, 6 runs (spin-polarised): from 15 min (156 atoms, 2 k-points) to 3.7 h (260 atoms, 2 k-points) on 16 vCPUs (AMD EPYC), summing to 8.0 h.", "r²SCAN+U single point, 6 runs (spin-polarised): from 40 min (260 atoms, 1 k-point) to 2.6 h (260 atoms, 2 k-points) on 32 vCPUs, summing to 7.2 h.", "r²SCAN+U single point (208 atoms, 2 k-points, spin-polarised): 34 min on 16 vCPUs (AMD EPYC).", "PBEsol+U single point, 3 runs (52 atoms, spin-polarised): from 17 s (16 k-points) to 40 s (72 k-points) on 16 vCPUs (AMD EPYC), summing to 76 s.", "PBEsol+U search for the lowest filling of the orbitals (52 atoms, 6 k-points, spin-polarised, light settings): 2.5 min on 16 vCPUs (AMD EPYC).", "PBEsol+U relaxation (52 atoms, 16 k-points, spin-polarised, 6 steps): 56 s on 16 vCPUs (AMD EPYC).", "PBEsol+U single point with band energies, 2 runs (52 atoms, 72 k-points, spin-polarised): 59 s (bands at 28 k-points) and 90 s (bands at 76 k-points) on 16 vCPUs (AMD EPYC).", "PBEsol+U DFPT permittivity and Born charges with their ground state (52 atoms, 24 k-points, 32-point k-mesh for the field's response in a reduced basis, spin-polarised): 11 min on 32 vCPUs (AMD EPYC).", "phono3py and FourPhonon, phonon Boltzmann transport with three-phonon scattering and randomly sampled four-phonon processes, after a fit of force constants to given forces (26 atoms, 225 three-phonon q-points): 9.6 min on 16 vCPUs (AMD EPYC).", "Together these used 431 vCPU-hours."]}}